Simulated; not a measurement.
{"formula": "NiO", "space_group": "Fm-3m", "property": "sound speeds, the Debye temperature, and rough estimates of the thermal conductivity", "method": {"name": "Christoffel's equation for sound, starting from the crystal as relaxed in r²SCAN+D3", "program": "dft", "run_in": "r²SCAN+D3", "by_quantity": ["Debye temperature, longitudinal speed of sound, transverse speed of sound: r²SCAN+D3, from the elastic constants"], "in_general": "The elastic constants, from strained cells in the ground state's own method, give the speeds and the Debye temperature. Cahill's model gives the conductivity of a glass, and Slack's formula a rough one for the crystal, with no scattering calculated and the anharmonicity guessed from Poisson's ratio. In our test on 51 measured crystals, with r²SCAN's elastic constants, Slack's was typically off by a factor of 2.6, either way. The ground state's own program gives the stresses. Our own scripts fit the elastic constants to them, and apply the published formulas."}, "caution": "Some of these results are doubtful; see the notes after them.", "structure": {"cell": {"a": 4.154}, "sites": [["Ni", "4a", 0, 0, 0], ["O", "4b", 0.5, 0.5, 0.5]], "relaxed_in": "r²SCAN+D3", "starting_structure": "a measured one from the Crystallography Open Database"}, "values": {"longitudinal_sound_speed_of_a_polycrystal_in_km/s": 7.33, "shear_sound_speed_of_a_polycrystal_in_km/s": 3.85, "Debye_mean_of_the_sound_speeds_in_km/s": 4.28, "highest_sound_speed_in_any_direction_in_km/s": 7.83, "lowest_sound_speed_in_any_direction_in_km/s": 3.44, "acoustic_impedance_of_a_polycrystal_in_MRayl": 50.7, "Debye_temperature_from_the_elastic_constants_in_K": 613, "least_lattice_thermal_conductivity_at_300_K_by_Cahill's_model_in_W/(m_K)": 1.47, "lattice_thermal_conductivity_at_300_K_by_Slack's_formula_in_W/(m_K)": 34.4}, "notes_on_the_results": {"notes": ["Sound, from the elastic constants by the DFT code's r²SCAN+D3: in a polycrystal 7.33 km/s lengthwise and 3.85 in shear, from a bulk modulus of 235 GPa, a shear modulus of 102 GPa and a density of 6.92 g/cm³. Its acoustic impedance is 50.7 MRayl.", "The three waves' speeds in km/s are 7.83, 3.44 and 3.44 along a. Over all directions they range from 3.44 to 7.83.", "Debye temperature: 613 K, from a mean speed of 4.28 km/s, which is over the single crystal's directions and weights the slowest waves most.", "Cahill's model gives 1.47 W/(m K) at 300 K for the conductivity that its lattice would have as a glass, which is roughly the least that it could have.", "Slack's formula gives 34 W/(m K) at 300 K, for 2 atoms in the primitive cell and a Grüneisen parameter of 1.83, which is only guessed from Poisson's ratio, 0.31. No scattering of phonons was calculated."], "on_the_method": {"caveats": ["D3's coefficients change steeply with this crystal's size, which may have given it a false cell, energy, modulus or magnetic order."]}}, "run_times": {"this_calculation": ["r²SCAN+D3 relaxation in a fixed cell for the elastic constants, 5 runs (4 atoms, 500 k-points, spin-polarised, 1 step): 8 to 33 s each on 4 vCPUs (Intel Xeon), summing to 1.9 min."]}}